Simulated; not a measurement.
{"formula": "Rb3YPu2S6", "space_group": "C2/m", "property": "relaxed structure and formation energy", "method": {"name": "r²SCAN+rVV10", "program": "dft", "known_error": "On compounds of Pa to Cm in our tests, with or without rVV10, it missed over 50 measured formation enthalpies by 0.07 to 0.08 eV per atom and 147 volumes by 2.2% on average."}, "notes": ["A learned potential took the relaxation's first steps, and DFT finished it. No distortion of lower symmetry was looked for, except any that an order of spins or orbitals brings, so the crystal may be unstable against one.", "The values with spin–orbit coupling rest on a further run, with no atom moved and the spins started along c. All the others leave it out. With Pa to Cm we haven't tested the coupling's effect on the formation energy against measurement, and it can differ much between functionals and between programs.", "The hull is built from a list of measured and predicted phases of these elements, in the same method. Most of those were relaxed by a learned potential and then loosely by DFT, which in a few left the potential's cell as it was.", "In our tests the cohesive energies of 22 transition metals missed by 0.4 eV per atom on average, and a compound carries its elements' errors in proportion.", "In our tests the cohesive energies of Th to Cm missed by up to 1 eV per atom.", "The density takes Pu's mass number as 244.", "A label such as Rb1 counts that element's sites, in the structure's order.", "The formation energy is relative to bcc Rb, hcp Y (ferromagnetic in r²SCAN+rVV10, unlike the real metal; the moments lower that metal by about 40 meV per Y atom), distorted δ-Pu (not its usual form, antiferromagnetic in r²SCAN+rVV10, unlike the real metal) and orthorhombic S₈.", "Our list of phases has no other structure of this formula, so none was compared.", "A partly filled 5f shell has several states in r²SCAN, and a calculation can end in one that is up to 0.1 eV per atom above the lowest, with another gap and another ranking of the magnetic orders.", "The moments on plutonium are the spins alone, without the orbital moment, which opposes the spin and is usually as large or larger. The real moments on plutonium, and their order, may be quite different, or they may vanish. With five 5f electrons plutonium's real moment is about 1 μB at most, and with six it is zero, so a larger spin here doesn't mean a larger real moment.", "Plutonium has no stable isotope, so this crystal is radioactive.", "Its gap is called direct or indirect in the zone of the magnetic cell, which is 4 times as large as the crystal's primitive cell and folds its bands. r²SCAN puts the filled 5f levels of plutonium too high and the empty ones too low, so the real gap may be much wider than r²SCAN's.", "With spin–orbit coupling a gap in r²SCAN+rVV10 is usually too narrow, so it needn't be nearer the real one than the gap without.", "r²SCAN+rVV10 can choose the wrong magnetic order, or give one to a crystal that really has none."], "caution": "Some of these results are doubtful; see the notes after them.", "values": {"formation_energy_eV_per_atom": -2.03, "energy_above_hull_meV_per_atom": 0, "cohesive_energy_eV_per_atom": 4.76, "band_gap_eV": 0.91, "gap_is_direct": true, "least_direct_gap_eV": 0.91, "density_g_per_cm3": 5.08, "volume_Å3_per_atom": 27.93, "magnetic_order": "antiferromagnetic", "kind_of_order_is_decided_in_this_method": true, "net_moment_μB_per_formula_unit": 0.0, "formation_energy_with_spin_orbit_eV_per_atom": -2.018, "band_gap_with_spin_orbit_eV": 0.74, "dimensions_of_bonding": 3, "is_polar": false, "nearest_neighbours_Å": {"Y–S": 2.77, "Pu–S": 2.82, "Rb–S": 3.31}, "neighbours": {"Rb1": "6 S (4 at 3.31 and 2 at 3.34 Å) [RbS₆ octahedron, angles 76 to 104°]", "Rb2": "6 S (4 at 3.31 and 2 at 3.34 Å) [RbS₆ octahedron, angles 76 to 103°]", "Y": "6 S at 2.77 Å [YS₆ octahedron, angles 86 to 94°]", "Pu": "6 S at 2.82 Å [PuS₆ octahedron, angles 84 to 95°]", "S1": "1 Y at 2.77 Å, 2 Pu at 2.82 Å and 3 Rb (2 at 3.31 and 1 at 3.34 Å)", "S2": "1 Y at 2.77 Å, 2 Pu at 2.82 Å and 3 Rb (2 at 3.31 and 1 at 3.34 Å)"}, "lowest_mixture_of_other_formulas": [{"formula": "RbPuS2", "space_group": "R-3m", "share_of_atoms": 0.667, "formation_energy_eV_per_atom": -1.953, "structure_is_by_analogy": true}, {"formula": "RbYS2", "space_group": "R-3m", "share_of_atoms": 0.333, "formation_energy_eV_per_atom": -2.182, "structure_is_from": "the Materials Project"}], "energy_above_that_mixture_meV_per_atom": -1}, "structure": {"cell": {"a": 7.144, "b": 12.376, "c": 7.944, "beta": 107.38}, "sites": [["Rb", "2a", 0, 0, 0], ["Rb", "4g", 0, 0.3327, 0], ["Y", "2d", 0, 0.5, 0.5], ["Pu", "4h", 0, 0.1666, 0.5], ["S", "4i", 0.2369, 0, 0.695], ["S", "8j", 0.2292, 0.3359, 0.6948]], "relaxed_in": "r²SCAN+rVV10", "before_relaxation": {"source": "a calculated one from the Alexandria database", "space_group": "C2/m", "cell": {"a": 7.145, "b": 12.375, "c": 8.025, "beta": 107.26}, "sites": [["Rb", "2a", 0, 0, 0], ["Rb", "4g", 0, 0.3334, 0], ["Y", "2d", 0, 0.5, 0.5], ["Pu", "4h", 0, 0.1667, 0.5], ["S", "4i", 0.2314, 0, 0.6912], ["S", "8j", 0.2299, 0.3339, 0.6912]]}}, "notes_on_the_results": {"notes": ["Through its 6 S, Y shares edges with 6 Pu. Through its 6 S, Pu shares edges with 3 Y and 3 Pu. That count leaves out Rb.", "In its magnetic order, a distortion shifts atoms by up to 0.02 Å, which is averaged out in the structure that is given.", "Its band edges weren't searched for again with spin–orbit coupling, so its gap with that may be too wide."]}, "run_times": {"relaxation_and_ground_state": ["The learned potential PET-OMat, first guess at the structure, which DFT may not use (12 atoms): 8 s on 4 vCPUs (AMD EPYC).", "r²SCAN+rVV10 single point, 5 runs (12 atoms, spin-polarised): from 37 s (40 k-points, light settings) to 2.4 min (30 k-points) on 4 vCPUs (Intel Xeon), summing to 7.5 min.", "r²SCAN+rVV10 single point, 14 runs (spin-polarised): from 29 s (24 atoms, 20 k-points, light settings) to 26 min (24 atoms, 96 k-points) on 16 vCPUs, summing to 56 min.", "r²SCAN+rVV10 single point (48 atoms, 48 k-points, spin-polarised): 21 min on 32 vCPUs (Intel Xeon).", "r²SCAN+rVV10 relaxation, 2 runs (spin-polarised): 3.5 min (12 atoms, 63 k-points, 5 steps) and 15 min (48 atoms, 16 k-points, 4 steps) on 16 vCPUs (Intel Xeon).", "r²SCAN+rVV10 relaxation (24 atoms, 32 k-points, spin-polarised, 5 steps): 22 min on 32 vCPUs (Intel Xeon).", "r²SCAN+rVV10 relaxation, with its SCF unconverged (24 atoms, 32 k-points, spin-polarised): 5.0 min on 16 vCPUs (Intel Xeon).", "r²SCAN+rVV10 single point, with its SCF unconverged (48 atoms, 48 k-points, spin-polarised): 24 min on 16 vCPUs (Intel Xeon).", "r²SCAN+rVV10 single point with band energies, with its SCF unconverged, 2 runs (48 atoms, 48 k-points, spin-polarised): 18 min (bands at 68 k-points) and 18 min (bands at 46 k-points) on 16 vCPUs (Intel Xeon).", "r²SCAN+rVV10 single point with band energies, 2 runs (48 atoms, 48 k-points, spin-polarised): 15 min (bands at 46 k-points) and 16 min (bands at 68 k-points) on 32 vCPUs (Intel Xeon).", "r²SCAN+rVV10 single point with band energies (48 atoms, 12 k-points, bands at 11 k-points, spin-polarised): 13 min on 16 vCPUs (Intel Xeon).", "r²SCAN+rVV10+SOC single point with band energies (48 atoms, 12 k-points, bands at 11 k-points): 55 min on 32 vCPUs (Intel Xeon).", "Together these used 110 vCPU-hours."]}}